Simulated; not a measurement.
{"formula": "Ir2ZnSn", "space_group": "I4/mmm", "property": "relaxed structure and formation energy", "method": {"name": "r²SCAN", "program": "our DFT code", "known_error": "On alloys and other crystals with few anions or none in our tests, it missed measured formation enthalpies by 0.05 eV per atom and volumes by 1.5% on average. Its competing phases and elements may have used any of our builds. Put on one zero, their energies agreed within 0.13 meV per atom in nine of ten, but about one magnetic run in fifty ended in another state."}, "notes": ["A learned potential took the relaxation's first steps, and DFT finished it. No distortion of lower symmetry was looked for, except any that an order of spins or orbitals brings, so the crystal may be unstable against one.", "The values with spin–orbit coupling rest on a further run, with no atom moved. All the others leave it out. In our tests on six compounds, our DFT code and VASP differed by 0.01 eV per atom on average in the coupling's effect on the formation energy.", "The hull is built from a list of measured and predicted phases of these elements, in the same method. Most of those were relaxed by a learned potential and then loosely by DFT, which in a few left the potential's cell as it was.", "In our tests the cohesive energies of 22 transition metals missed by 0.4 eV per atom on average, and a compound carries its elements' errors in proportion.", "The states at the Fermi level are averaged over about 0.1 eV.", "The formation energy is relative to fcc Ir, hcp Zn and grey Sn.", "r²SCAN puts grey tin, the reference for Sn, about 0.1 eV per atom too far below white tin, the metal (against the real difference in Mehl et al., arXiv:2010.07168). So a metal's formation energy can be about 0.1 eV too high for each Sn atom, as our fit to measured intermetallics also finds, with a wide scatter. That changes its energy above the hull only where elemental Sn is a competing phase."], "values": {"formation_energy_eV_per_atom": -0.185, "energy_above_hull_meV_per_atom": 61, "cohesive_energy_eV_per_atom": 4.93, "band_gap_eV": 0.0, "states_at_fermi_level_per_eV_per_atom": 0.25, "unenhanced_sommerfeld_coefficient_mJ_per_K2_per_mol_of_atoms": 0.59, "density_g_per_cm3": 15.46, "volume_Å3_per_atom": 15.26, "magnetic_order": "none", "formation_energy_with_spin_orbit_eV_per_atom": -0.156, "band_gap_with_spin_orbit_eV": 0.0, "states_at_fermi_level_with_spin_orbit_per_eV_per_atom": 0.27, "dimensions_of_bonding": 3, "is_polar": false, "nearest_neighbours_Å": {"Ir–Sn": 2.72, "Ir–Zn": 2.72}, "neighbours": {"Ir": "4 Zn at 2.72 Å, 4 Sn at 2.72 Å and 4 Ir at 2.97 Å [cuboctahedron]", "Zn": "8 Ir at 2.72 Å and 4 Sn at 2.97 Å [cuboctahedron]", "Sn": "8 Ir at 2.72 Å and 4 Zn at 2.97 Å [cuboctahedron]"}, "lowest_mixture_of_other_formulas": [{"formula": "IrSn", "space_group": "P6_3/mmc", "share_of_atoms": 0.5, "formation_energy_eV_per_atom": -0.253, "structure_is_from": "the Materials Project"}, {"formula": "IrZn", "space_group": "C2/m", "share_of_atoms": 0.5, "formation_energy_eV_per_atom": -0.24, "structure_is_from": "OQMD"}], "energy_above_that_mixture_meV_per_atom": 61}, "structure": {"cell": {"a": 4.206, "c": 6.901}, "sites": [["Ir", "4d", 0, 0.5, 0.25], ["Zn", "2a", 0, 0, 0], ["Sn", "2b", 0, 0, 0.5]], "relaxed_in": "r²SCAN", "before_relaxation": {"source": "a calculated one from the Alexandria database", "space_group": "I4/mmm", "cell": {"a": 4.237, "c": 7.012}, "sites": [["Ir", "4d", 0, 0.5, 0.25], ["Zn", "2a", 0, 0, 0], ["Sn", "2b", 0, 0, 0.5]]}}, "notes_on_the_results": {"notes": ["Another structure of this formula, one built by analogy with a form of Rh₂ZnSn, in space group Fm-3m, lies 29 meV per atom above the crystal.", "No lower state came from starting with parallel spins."]}, "run_times": {"relaxation_and_ground_state": ["The learned potential PET-MAD, first guess at the structure, which DFT may not use (4 atoms): 15 s on 4 vCPUs (AMD EPYC).", "Our DFT code, r²SCAN single point, 4 runs (4 atoms): from 6 s (600 k-points, light settings) to 9 s (600 k-points, spin-polarised, light settings) on 4 vCPUs (AMD EPYC), summing to 29 s.", "Our DFT code, r²SCAN relaxation (4 atoms, 600 k-points, 5 steps): 10 s on 4 vCPUs (AMD EPYC).", "Our DFT code, r²SCAN relaxation (4 atoms, 3,456 k-points, 5 steps): 10 s on 16 vCPUs (AMD EPYC).", "Our DFT code, r²SCAN single point with band energies (4 atoms, 800 k-points, bands at 301 k-points): 15 s on 4 vCPUs (AMD EPYC).", "Our DFT code, r²SCAN single point with density of states (4 atoms, 14×14×14 k-mesh): 13 s on 4 vCPUs (AMD EPYC).", "Our DFT code, r²SCAN+SOC single point with density of states (4 atoms, 14×14×14 k-mesh): 15 s on 16 vCPUs (AMD EPYC).", "Together these used 12 vCPU-minutes."]}}